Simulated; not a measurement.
{"material": "amorphous SiO₂/largely crystalline HfO₂ with an oxide layer of 50% In and 50% U", "family": "dipole layers between amorphous silica and largely crystalline hafnia", "design": {"dopant": "U", "codopant": "In", "share": 50}, "added_cations_1e14_per_cm2": {"In": 3.63, "U": 3.63}, "method": "Learned potentials made this structure. NEP89 quenched the two films, and PET-MAD relaxed them, and then, with every mass set to 25 u, melted the middle of the stack at 5000 K, held it at 3200 K for 4.5 ps, cooled it to 1400 K in 9 ps and then to 100 K, and relaxed it. r²SCAN at 500 eV (PAW, Γ point, dipole correction) then relaxed it for up to 12 steps, towards 0.12 eV/Å. Atoms tagged 0 stayed where the potentials put them, and those tagged 2 moved as one body. The undoped stacks' and crystalline oxides' values were calculated beforehand in the DFT code, with the same PAW files. A threshold shift is the vacuum step of a blank, which is the same stack with a layer of HfO₂, less this stack's.", "check_against_measurements": "This method missed its check: for six elements, differences between mean shifts were 0.32 V off, where 0.25 was allowed and predicting no change gives 0.44. That supports a large change's direction, and not its size. The other quantities are unchecked. No measured shift was compared for In. No measured shift was compared for U.", "limits": "There is no silicon channel, gate metal or fixed charge, and the layer was put at the interface by hand. The potentials have no explicit long-range electrostatics. PET-MAD's energies favour large dipoles more than r²SCAN's do, so it probably exaggerates differences between layers. The slab's free faces can set its gap. The melt's height is fixed by an assumed volume for each oxide, which the added thickness mostly repeats.", "note": "This is one small glass. Its step scatters from glass to glass by 0.6 to 1.2 V, depending on the layer, so only the mean of many is a prediction. A state's shares are as the DFT code divides it among the atoms, and another division would give other shares.", "zero_of_the_shifts": "The blank only adds HfO₂ to HfO₂, which should shift nothing, yet its vacuum step lies 0.26 ± 0.05 V from that of the stack with no layer, for an unknown cause. So the zero of these shifts is unsure by about that much, and those from the blank were mostly more negative than the measured ones. This layer's mean shift is negative from the blank and positive from the stack with no layer, so the calculation doesn't show which way it moves a threshold.", "threshold_shift_of_all_cells_V": {"mean": -0.14, "standard_error": 0.062, "cells": 125, "mean_from_the_stack_with_no_layer": 0.115}, "r2SCAN": {"vacuum_step_hafnia_less_silica_eV": -1.966, "slab_gap_eV": 1.136, "highest_filled_state_shares": {"O": 0.95, "Si": 0.04, "Hf": 0.0, "In": 0.01, "U": 0.0}, "lowest_empty_state_shares": {"O": 0.1, "Si": 0.0, "Hf": 0.0, "In": 0.0, "U": 0.9}, "threshold_shift_V": 0.347, "largest_force_left_eV_per_angstrom": 0.065, "dopants": {"In": {"effective_coordination_number": 4.83, "oxygen_bond_angstrom": 2.133, "share_of_its_oxygens_on_Si": 0.65, "share_of_its_oxygens_on_Hf": 0.25}, "U": {"effective_coordination_number": 4.73, "oxygen_bond_angstrom": 2.033, "share_of_its_oxygens_on_Si": 0.38, "share_of_its_oxygens_on_Hf": 0.52}}, "Si_O_Si_bridges": 38, "oxygens_on_one_Si": 20, "O_O_bonds": 0}, "structure_from_the_learned_potentials": {"cell_angstrom": [10.5, 10.5, 30.0], "elements": "O O O O O O Si Si O Si Si O Si Si O O O Si O O O O O Si O Si O O O O O O Si O O Si Si Si O Si O O O O Si O O O Si O O Si Si Si O Si O O O Si O Si O O O Si O O O Si O O O Hf O Hf O O Hf O O O O O Hf Hf O O O O O O Hf O Hf O O O O Hf O O O O O O Hf Hf Hf Hf O O Hf O O O Hf Hf O O O Hf O O O Hf Hf Hf O Hf O O O Hf Hf O O Hf O O O O O Hf O O O O In O O O O U U O O O O In In O U O O O In O O U", "tags": "01001011010111000000111110000110010111011001010100001110001000111111111121122112221212221211211211112221111212112222212221212222212112111211211111111111111111111111111111", "positions_angstrom": [[6.141, 8.973, 7.502], [1.798, 5.199, 14.802], [9.391, 1.949, 9.262], [10.166, 5.298, 6.456], [1.216, 7.758, 10.024], [6.963, 2.756, 8.615], [8.32, 3.221, 9.434], [5.225, 6.792, 17.625], [1.742, 6.793, 5.684], [4.168, 9.958, 10.839], [8.683, 5.002, 7.062], [8.496, 0.194, 11.226], [1.606, 6.456, 13.684], [7.426, 8.845, 17.306], [5.403, 3.307, 6.657], [3.148, 7.397, 7.861], [1.824, 9.548, 8.185], [3.17, 6.574, 6.456], [3.683, 3.306, 8.635], [4.172, 9.455, 9.252], [3.093, 0.689, 11.09], [5.474, 10.075, 14.805], [0.012, 6.656, 13.568], [3.0, 3.936, 9.984], [5.735, 10.412, 11.242], [0.199, 6.823, 6.207], [8.494, 9.266, 6.778], [4.538, 7.1, 5.728], [6.724, 8.22, 5.207], [2.012, 2.947, 10.729], [2.153, 6.304, 12.162], [7.877, 6.436, 6.841], [0.592, 8.653, 8.772], [2.046, 5.243, 9.722], [10.077, 9.801, 9.256], [9.038, 0.413, 9.683], [8.123, 4.492, 14.008], [1.878, 1.629, 11.636], [7.638, 0.006, 9.017], [6.64, 6.946, 12.532], [4.533, 1.859, 13.891], [3.407, 5.007, 6.708], [8.854, 4.558, 8.636], [1.322, 8.269, 19.067], [5.357, 8.448, 6.146], [8.591, 5.575, 18.824], [4.016, 9.436, 6.488], [10.248, 9.119, 14.643], [8.147, 7.855, 5.996], [7.968, 3.675, 6.377], [6.979, 1.038, 6.669], [7.304, 10.127, 7.49], [3.03, 1.52, 14.354], [5.034, 5.768, 10.16], [10.204, 2.716, 20.759], [4.506, 4.257, 7.624], [0.11, 7.644, 7.609], [5.345, 5.358, 8.537], [7.309, 8.479, 12.276], [3.329, 9.028, 7.936], [9.567, 7.525, 5.228], [6.842, 2.643, 7.005], [8.152, 3.351, 11.018], [5.444, 7.11, 13.566], [3.737, 8.863, 11.894], [7.138, 10.077, 11.987], [4.331, 4.434, 10.812], [5.303, 6.303, 19.22], [6.29, 6.296, 11.048], [2.289, 6.635, 10.558], [10.462, 1.405, 15.625], [7.979, 8.035, 16.017], [10.379, 3.659, 24.791], [1.355, 6.864, 20.587], [4.099, 2.638, 20.168], [10.377, 10.349, 23.266], [5.128, 9.231, 22.978], [7.422, 0.625, 13.267], [5.051, 7.476, 20.866], [5.127, 6.509, 22.779], [5.128, 3.979, 22.969], [6.876, 3.66, 24.788], [6.616, 2.523, 20.613], [8.627, 9.234, 22.973], [5.19, 0.861, 20.6], [6.877, 5.098, 23.259], [10.38, 6.465, 24.731], [10.375, 1.216, 24.742], [8.349, 8.48, 18.645], [1.626, 9.229, 22.974], [3.202, 0.262, 21.103], [3.723, 5.319, 21.14], [1.627, 7.757, 24.363], [4.112, 0.755, 18.533], [1.371, 1.512, 20.707], [8.628, 3.984, 22.977], [2.346, 7.717, 14.466], [8.623, 5.152, 15.482], [2.73, 10.415, 14.399], [8.413, 1.631, 20.731], [5.135, 1.258, 22.782], [8.627, 6.512, 22.776], [3.374, 8.905, 24.793], [3.674, 6.857, 17.19], [3.055, 7.992, 20.81], [2.047, 2.166, 13.215], [9.43, 7.083, 15.168], [1.627, 2.51, 24.367], [8.392, 6.697, 20.605], [5.127, 7.758, 24.366], [7.362, 10.43, 16.846], [10.373, 5.336, 21.012], [10.38, 5.096, 23.26], [3.378, 6.463, 24.735], [1.632, 6.506, 22.777], [10.376, 8.906, 24.79], [3.377, 10.343, 23.265], [10.093, 9.44, 19.353], [6.877, 6.466, 24.734], [6.878, 8.907, 24.791], [8.628, 1.264, 22.782], [2.961, 9.471, 19.286], [1.629, 3.977, 22.973], [7.794, 5.928, 13.22], [3.379, 3.657, 24.79], [3.378, 5.095, 23.26], [8.627, 7.762, 24.361], [5.129, 2.512, 24.364], [3.38, 1.215, 24.734], [5.316, 4.258, 20.349], [1.624, 1.257, 22.784], [6.958, 7.876, 21.078], [10.281, 9.792, 17.307], [6.878, 10.35, 23.266], [1.887, 5.878, 16.928], [1.452, 5.699, 18.953], [4.954, 9.338, 19.932], [8.628, 2.511, 24.368], [1.394, 0.267, 19.194], [10.345, 0.114, 21.171], [6.882, 1.217, 24.742], [0.464, 7.229, 16.412], [6.196, 5.736, 16.823], [0.079, 4.142, 19.215], [6.981, 0.133, 21.211], [0.496, 4.326, 17.065], [9.526, 3.632, 13.642], [1.698, 2.878, 19.156], [9.142, 2.059, 12.293], [5.116, 2.037, 16.448], [8.946, 3.091, 18.463], [0.356, 1.12, 11.611], [5.845, 3.74, 18.454], [6.252, 1.357, 14.963], [3.597, 2.507, 17.889], [10.052, 7.878, 20.748], [6.93, 5.193, 21.168], [8.873, 0.611, 19.126], [5.9, 8.262, 17.523], [4.136, 8.674, 13.862], [9.075, 1.145, 17.116], [6.944, 3.4, 14.057], [1.158, 9.532, 15.796], [2.563, 9.58, 17.058], [7.65, 2.629, 16.35], [3.876, 6.9, 10.261], [0.668, 3.312, 15.181], [3.298, 4.258, 17.383], [2.561, 2.217, 15.759], [7.588, 4.341, 17.454]]}, "structure_after_r2SCAN": {"cell_angstrom": [10.5, 10.5, 30.0], "elements": "O O O O O O Si Si O Si Si O Si Si O O O Si O O O O O Si O Si O O O O O O Si O O Si Si Si O Si O O O O Si O O O Si O O Si Si Si O Si O O O Si O Si O O O Si O O O Si O O O Hf O Hf O O Hf O O O O O Hf Hf O O O O O O Hf O Hf O O O O Hf O O O O O O Hf Hf Hf Hf O O Hf O O O Hf Hf O O O Hf O O O Hf Hf Hf O Hf O O O Hf Hf O O Hf O O O O O Hf O O O O In O O O O U U O O O O In In O U O O O In O O U", "tags": "01001011010111000000111110000110010111011001010100001110001000111111111121122112221212221211211211112221111212112222212221212222212112111211211111111111111111111111111111", "positions_angstrom": [[6.141, 8.973, 7.502], [1.683, 5.25, 14.603], [9.391, 1.949, 9.262], [10.166, 5.298, 6.456], [1.205, 7.78, 10.021], [6.963, 2.756, 8.615], [8.32, 3.219, 9.426], [5.025, 6.964, 17.3], [1.742, 6.793, 5.684], [4.09, 10.012, 10.797], [8.683, 5.002, 7.062], [8.457, 0.186, 11.214], [1.485, 6.478, 13.486], [7.246, 8.986, 16.956], [5.403, 3.307, 6.657], [3.148, 7.397, 7.861], [1.824, 9.548, 8.185], [3.17, 6.574, 6.456], [3.683, 3.306, 8.635], [4.172, 9.455, 9.252], [3.064, 0.789, 11.009], [5.269, 10.142, 14.608], [-0.092, 6.664, 13.292], [2.941, 3.965, 9.919], [5.657, 10.414, 11.251], [0.199, 6.823, 6.207], [8.494, 9.266, 6.778], [4.538, 7.1, 5.728], [6.724, 8.22, 5.207], [1.875, 2.99, 10.574], [2.157, 6.276, 12.049], [7.877, 6.436, 6.841], [0.592, 8.653, 8.772], [2.044, 5.292, 9.597], [10.077, 9.801, 9.256], [9.042, 0.415, 9.679], [8.028, 4.517, 13.823], [1.793, 1.684, 11.494], [7.638, 0.006, 9.017], [6.541, 6.991, 12.429], [4.38, 1.911, 13.708], [3.407, 5.007, 6.708], [8.854, 4.558, 8.636], [1.124, 8.431, 18.709], [5.357, 8.448, 6.146], [8.338, 5.815, 18.445], [4.016, 9.436, 6.488], [10.066, 9.154, 14.281], [8.147, 7.855, 5.996], [7.968, 3.675, 6.377], [6.979, 1.038, 6.669], [7.304, 10.127, 7.49], [2.865, 1.591, 14.161], [4.995, 5.762, 10.126], [10.041, 2.893, 20.437], [4.506, 4.257, 7.624], [0.11, 7.644, 7.609], [5.345, 5.358, 8.537], [7.258, 8.492, 12.225], [3.329, 9.028, 7.936], [9.567, 7.525, 5.228], [6.842, 2.643, 7.005], [8.13, 3.328, 11.01], [5.324, 7.133, 13.435], [3.549, 8.922, 11.807], [7.082, 10.086, 11.934], [4.244, 4.462, 10.799], [5.103, 6.505, 18.895], [6.271, 6.285, 10.982], [2.295, 6.655, 10.465], [10.154, 1.554, 15.161], [7.801, 8.167, 15.682], [10.172, 3.882, 24.429], [1.173, 7.059, 20.248], [3.871, 2.829, 19.862], [10.17, 10.573, 22.903], [4.921, 9.454, 22.616], [7.359, 0.609, 13.234], [4.879, 7.72, 20.521], [4.92, 6.732, 22.417], [4.921, 4.203, 22.607], [6.668, 3.883, 24.426], [6.408, 2.74, 20.246], [8.42, 9.458, 22.611], [4.994, 1.059, 20.258], [6.67, 5.321, 22.897], [10.173, 6.689, 24.369], [10.168, 1.439, 24.38], [8.163, 8.666, 18.298], [1.42, 9.453, 22.612], [3.006, 0.442, 20.752], [3.471, 5.505, 20.79], [1.42, 7.98, 24.0], [3.91, 0.938, 18.224], [1.195, 1.675, 20.361], [8.421, 4.208, 22.614], [2.175, 7.754, 14.309], [8.453, 5.191, 15.314], [2.518, 10.505, 14.144], [8.213, 1.855, 20.36], [4.928, 1.482, 22.419], [8.42, 6.735, 22.414], [3.167, 9.129, 24.431], [3.476, 7.032, 16.876], [2.869, 8.19, 20.449], [1.924, 2.315, 13.047], [9.172, 7.153, 14.766], [1.42, 2.734, 24.005], [8.194, 6.927, 20.267], [4.92, 7.982, 24.003], [7.192, 10.577, 16.489], [10.153, 5.543, 20.656], [10.173, 5.319, 22.897], [3.171, 6.686, 24.372], [1.425, 6.73, 22.414], [10.169, 9.13, 24.428], [3.17, 10.567, 22.902], [9.913, 9.624, 19.018], [6.67, 6.689, 24.372], [6.671, 9.131, 24.429], [8.422, 1.488, 22.42], [2.766, 9.649, 18.916], [1.422, 4.201, 22.61], [7.724, 6.023, 13.143], [3.172, 3.88, 24.428], [3.171, 5.319, 22.898], [8.42, 7.985, 23.999], [4.922, 2.735, 24.002], [3.173, 1.438, 24.372], [5.075, 4.469, 20.055], [1.416, 1.481, 22.422], [6.78, 8.119, 20.738], [10.112, 9.974, 16.946], [6.671, 10.573, 22.904], [1.677, 6.046, 16.637], [1.28, 5.859, 18.644], [4.771, 9.538, 19.564], [8.421, 2.735, 24.006], [1.2, 0.437, 18.832], [10.152, 0.306, 20.81], [6.675, 1.44, 24.38], [0.179, 7.3, 16.078], [5.985, 5.892, 16.502], [-0.081, 4.304, 18.918], [6.794, 0.355, 20.838], [0.31, 4.444, 16.798], [9.462, 3.772, 13.447], [1.528, 3.054, 18.834], [9.115, 2.037, 12.297], [4.943, 2.116, 16.201], [8.699, 3.305, 18.267], [0.302, 1.096, 11.523], [5.516, 3.915, 18.123], [6.089, 1.408, 14.762], [3.425, 2.709, 17.608], [9.861, 8.08, 20.407], [6.714, 5.424, 20.802], [8.706, 0.807, 18.764], [5.713, 8.426, 17.17], [3.998, 8.676, 13.736], [8.915, 1.312, 16.776], [6.884, 3.396, 13.806], [0.955, 9.55, 15.459], [2.36, 9.658, 16.715], [7.396, 2.787, 16.198], [3.884, 6.932, 10.23], [0.538, 3.425, 14.939], [3.101, 4.43, 17.034], [2.379, 2.267, 15.579], [7.354, 4.515, 17.222]]}, "run_times": ["melt and quench of 2 cells with the learned potential PET-MAD, 64 runs (170 atoms): 2,720 to 5,560 s each on 4 vCPUs (AMD EPYC, Intel Xeon).", "r²SCAN relaxation, 128 runs (170 atoms): 458 to 3,159 s each on 16 vCPUs (AMD EPYC, Intel Xeon).", "HSE06 single point, 4 runs (170 atoms): 828 to 1,350 s each on 16 vCPUs (AMD EPYC, Intel Xeon)."]}